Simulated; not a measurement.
{"molecule": "RhCp(N2)", "what": "The cross section and rate for the ionisation of (cyclopentadienyl)(dinitrogen)rhodium by electrons, with its polarisability, in the gas", "formula": "C5H5N2Rh", "ligands": {"Cp": "cyclopentadienyl", "N2": "dinitrogen"}, "about": "Each species is calculated as one molecule in vacuum, in its lowest form found. Molecules are chosen to fill series, and some have never been made.", "series": ["The ions of MCp(N2), in the gas", "The ions of RhCpL (L neutral), in the gas"], "method": {"structure": "The lowest form found of the neutral, a triplet, from starts that the learned potential OrbMol-v2 proposed. It was relaxed in ωB97X-D3(BJ), in PySCF.", "cross_section": "The binary-encounter-Bethe (BEB) model of Kim and Rudd (Phys. Rev. A 50, 3954), a formula with no fitted constant, on the binding and kinetic energies of Hartree–Fock orbitals from PySCF 2.15.1. Those are in def2-TZVP. The level with the largest share (83%) of the orbital that ωB97X-D3(BJ)'s ion lacks is moved to ωB97M-V's vertical ionisation energy, as is any that lies above that, and the others keep Hartree–Fock's energies, which are often too deep. The rates depend strongly on those levels, so they're rougher than the peak. It's the total over all the ions that a collision gives, but leaves out excitation followed by autoionisation. Orbitals of like energies are listed together. Atoms beyond Ne have that basis uncontracted, and SBKJC core potentials, after Huo and Kim (Chem. Phys. Lett. 319, 576). Ionisation from those cores is left out.", "on_G₀W₀'s_levels": "The same sum, on ωB97X-D3(BJ)'s orbitals in that basis, with their binding energies from PySCF's G₀W₀ (density-fitted, by analytic continuation), and with no level moved. Each estimates a band of the photoelectron spectrum, without spin–orbit coupling, though beyond about 20 eV a real band often breaks up into satellites. Levels that DFT puts deeper than 40 eV only keep DFT's energies, and are marked so. A level's make-up is Löwdin's, in the free atoms' orbitals. Each spin has levels of its own, which only roughly stand for the ion's multiplets.", "dipole_and_polarisability": "ωB97M-V without its VV10 term, in PySCF, with all electrons in x2c-TZVPPall and diffuse functions. The polarisability is the electronic part alone, from the dipole in small static fields."}, "checks_against_measurements": ["On 1 measured peak cross section of a transition metal's compound, BEB on Hartree–Fock's levels is off by 0.30 Å² (2.0%), but that is too few to judge. BEB on G₀W₀'s levels is off by 9.7%.", "The rates, and the cross sections away from the peak, aren't checked.", "On 23 measured first photoelectron bands of transition metals' compounds (mostly closed shells), G₀W₀ is off by a mean of 0.25 eV (2.6%) and at most 0.7 eV, which passes the limit of 5% that was set beforehand. Their deeper levels aren't checked.", "On 16 measured polarisabilities (of hydrides, halides, three metallocenes and OsO4), ωB97M-V is off by a mean of 0.31 Å³ (3.6%), which passes the limit of 6% that was set beforehand, as do its trends. It had no case like this one, so this counts as unchecked."], "doubts": ["Some of these results are doubtful; see the notes after them."], "vertical_ionisation_energy_eV": {"ωB97M-V": 6.68, "PBE0-D3(BJ)": 6.78, "r²SCAN-D4": 6.85, "B2GP-PLYP-D3(BJ)": 6.7, "CCSD(T)": 6.66}, "Hartree–Fock_orbitals_[binding_eV,kinetic_eV,electrons]": [[7.0, 36.6, 1, "moved to the ionisation energy"], [7.3, 37.8, 1], [8.5, 39.4, 1], [8.9, 35.5, 1], [10.0, 69.1, 1], [10.2, 62.9, 1], [10.6, 68.2, 1], [11.1, 70.1, 1], [11.4, 71.1, 2], [12.2, 62.2, 1], [12.9, 63.6, 1], [14.0, 36.6, 4], [14.2, 29.7, 2], [14.9, 34.7, 3], [15.2, 38.6, 1], [17.8, 44.3, 4], [18.7, 52.7, 2], [19.0, 27.9, 1], [19.1, 32.7, 1], [19.8, 35.6, 4], [23.1, 61.2, 2], [25.8, 41.2, 4], [31.5, 38.2, 2], [40.9, 69.5, 2], [61.7, 64.9, 3], [65.1, 64.9, 2], [66.4, 64.7, 1], [99.5, 43.2, 1], [102.6, 43.0, 1], [305.4, 435.9, 10], [427.7, 602.1, 4]], "BEB_cross_section_Å²": {"8 eV": 0.29, "10 eV": 1.07, "12 eV": 2.13, "15 eV": 4.0, "20 eV": 7.61, "30 eV": 13.3, "50 eV": 18.1, "70 eV": 19.3, "100 eV": 19.0, "200 eV": 15.4, "500 eV": 9.22, "1000 eV": 5.64}, "its_peak": {"eV": 77, "Å²": 19.3}, "BEB_rate_coefficient_for_Maxwellian_electrons_m³_per_s": {"kT = 2 eV": {"value": 1.3e-15, "with_the_methods'_highest_and_lowest_ionisation_energies": [1.2e-15, 1.3e-15]}, "kT = 3 eV": {"value": 6.7e-15, "with_the_methods'_highest_and_lowest_ionisation_energies": [6.5e-15, 6.7e-15]}, "kT = 5 eV": {"value": 3.2e-14, "with_the_methods'_highest_and_lowest_ionisation_energies": [3.2e-14, 3.3e-14]}, "kT = 10 eV": {"value": 1.4e-13, "with_the_methods'_highest_and_lowest_ionisation_energies": [1.4e-13, 1.4e-13]}}, "on_G₀W₀'s_levels": {"G₀W₀_levels_[binding_eV,kinetic_eV,electrons,make-up]": [[6.7, 47.3, 1, "53% C 2p, 29% Rh 4d"], [7.0, 48.4, 1, "63% C 2p, 30% Rh 4d"], [7.7, 67.3, 2, "86% Rh 4d"], [8.3, 65.2, 1, "79% Rh 4d"], [8.6, 70.3, 2, "91% Rh 4d"], [8.9, 69.4, 1, "86% Rh 4d"], [9.3, 42.2, 2, "66% C 2p, 30% Rh 4d"], [10.2, 52.4, 1, "46% Rh 4d, 45% C 2p"], [10.5, 55.0, 1, "54% Rh 4d, 41% C 2p"], [12.9, 29.1, 1, "87% C 2p"], [13.1, 37.1, 4, "78% C 2p"], [13.2, 29.2, 1, "86% C 2p"], [13.8, 35.5, 4, "67% C 2p, 25% H 1s"], [15.9, 55.9, 2, "57% N 2p, 30% N 2s"], [16.4, 46.3, 4, "94% N 2p"], [17.5, 27.0, 2, "54% C 2p, 29% H 1s"], [17.9, 36.6, 4, "48% C 2p, 25% C 2s"], [19.7, 61.5, 2, "46% N 2s, 44% N 2p"], [22.4, 42.1, 4, "55% C 2s, 29% C 2p"], [26.8, 38.9, 2, "62% C 2s, 24% C 2p"], [34.5, 70.7, 2, "68% N 2s, 28% N 2p"], [55.2, 65.2, 3, "99% Rh 4p", "DFT's"], [56.6, 65.2, 3, "99% Rh 4p", "DFT's"], [89.2, 43.8, 2, "98% Rh 4s", "DFT's"], [279.8, 435.5, 10, "99% C 1s", "DFT's"], [395.4, 601.3, 4, "100% N 1s", "DFT's"]], "BEB_cross_section_Å²": {"8 eV": 0.318, "10 eV": 1.52, "12 eV": 3.08, "15 eV": 5.62, "20 eV": 10.1, "30 eV": 16.7, "50 eV": 21.9, "70 eV": 23.0, "100 eV": 22.4, "200 eV": 18.0, "500 eV": 10.7, "1000 eV": 6.5}, "its_peak": {"eV": 74, "Å²": 23.0}, "BEB_rate_coefficient_for_Maxwellian_electrons_m³_per_s": {"kT = 2 eV": 1.7e-15, "kT = 3 eV": 9.2e-15, "kT = 5 eV": 4.3e-14, "kT = 10 eV": 1.8e-13}, "agreement": "Its first level, at 6.73 eV, is 1% above ωB97M-V's vertical ionisation energy without its spin–orbit shift. Its peak is 19% above that on Hartree–Fock's levels, and its rate at kT = 3 eV is 37% above theirs."}, "in_ωB97M-V": {"dipole_moment_D": 0.27, "mean_polarisability_Å³": 16.3}, "atoms_in_ωB97X-D3(BJ)_Å": "Rh 0.000 0.000 0.000; C -1.175 1.019 -1.633; C -1.024 1.894 -0.509; C 0.370 2.192 -0.376; C 1.071 1.500 -1.406; C 0.118 0.776 -2.182; H -2.117 0.626 -2.017; H -1.831 2.312 0.092; H 0.815 2.852 0.369; H 2.148 1.525 -1.573; H 0.337 0.150 -3.046; N 1.037 -1.700 0.301; N 1.649 -2.607 0.386", "notes_on_the_results": {"doubts": ["The singlet of RhCp(N2) lies too close to its triplet to be sure of its spin.", "In the reference determinant of B2GP-PLYP-D3(BJ), RhCp(N2)⁺ at the neutral's structure is a mixture of spins (⟨S²⟩ is 0.92, against 0.75 for a pure doublet), which makes B2GP-PLYP-D3(BJ) less sure."]}, "run_times": ["ωB97X-D3(BJ) relaxations of a neutral species, with its vibrations, and its single points in four functionals and with spin–orbit coupling, and its ions at that structure, its Hartree–Fock orbitals and its dipole in small fields, in PySCF (13 atoms): 1,180 s on 8 vCPUs (AMD EPYC).", "ωB97X-D3(BJ) single points of a neutral and its cation, with the neutral's Hartree–Fock orbitals and G0W0 levels, in PySCF (13 atoms): 169 s on 8 vCPUs (Intel Xeon)."]}